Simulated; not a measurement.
{"material": "P6₃/mmc V₂AlC(0001) on P-3m1 PtTe₂(0001)", "family": "joints between two conductors", "design": {"substrate": "PtTe2", "film": "V2AlC", "fit": 1}, "method": "One abrupt interface between two stoichiometric slabs in vacuum, at 0 K, with the film strained to the substrate. Indices are on the axes of each space group's standard setting. Each crystal was relaxed beforehand in r²SCAN+rVV10 in VASP. The learned potential PET-MAD ranked its faces and endings, and with D3 chose the arrangement, and but for magnetic metals and some other magnets set the film's thinning and inner displacements and each slab's far face, which DFT holds as they are. r²SCAN+rVV10 in our DFT code (PAW, 480 eV, dipole correction) relaxed up to 6 Å on each side of the interface, and the same atoms of each slab alone, for up to three pairs of endings. The values are those of the pair with the highest work of separation less the cost of its two cuts, which is the potential's less what the bare slabs gain in DFT.", "check_against_measurements": {"summary": "The works were compared with published values for 30 pairs. The 6 pairs of solid elements, whose values rest on estimated surface energies, were 0.27 J/m² off (root mean square), but the 24 of a metal on a carbide, nitride or boride, mostly measured as liquid drops and then raised by 28% (the median by which the solid metals' calculated surface energies exceed their liquids' measured surface tensions), were 1.3 J/m² too high on average, and their differences hardly beat predicting none (1.15 against 1.26 J/m²). The work functions of 41 faces, nearly all of elements, were 0.31 eV off, and 0.11 eV too low on average. Works between other compounds, and the distance, are unchecked. About a fifth of the library was added after this comparison: most of its magnets, ordered alloys and semimetals, every crystal of over 24 atoms, and those with Pr, Nd or a noble gas.", "properties": {"work of separation": {"bar": "missed, with an error in a change of 1.18 J/m², against a bar of 0.45 and 1.44 for predicting no change", "least_change_taken_as_resolved": "1.45 J/m²"}, "contact potential": {"bar": "missed, with an error in a change of 0.41 eV, against a bar of 0.30 and 0.82 for predicting no change", "least_change_taken_as_resolved": "0.45 eV"}}}, "warnings": ["Nothing tests whether the two crystals would react, or whether this interface could be grown. Other faces, endings or oxygen contents can give very different values."], "substrate": {"formula": "PtTe2", "space_group": "P-3m1", "lattice_lengths_A": [4.042, 4.042, 5.304], "face": "(0001)", "cells_in_the_ending": 1, "outer_planes_before_relaxing": "Te, Pt at 1.4 Å, Te at 2.7 Å", "bare_work_function_eV": 4.48}, "film": {"formula": "V2AlC", "space_group": "P6_3/mmc", "lattice_lengths_A": [2.88, 2.88, 13.097], "face": "(0001)", "cells_in_the_ending": 1, "outer_planes_before_relaxing": "V, C at 1.1 Å, V at 2.3 Å", "note": "The lattice lengths are the unstrained crystal's, and the bare levels the strained film's.", "bare_work_function_eV": 4.81}, "fit": "13 cells of V₂AlC(0001) on 7 of PtTe₂(0001), with [52-70] along [5-4-10], in 99.1 Å² and 167 atoms; the film is strained by +3.0% and +3.0% in the plane and −1.9% along its normal", "values": {"work_of_separation_J_per_m2": 2.32, "shortest_distance_across_A": 2.56, "contact_potential_eV": 0.32}, "standard_errors": {}, "definitions": {"work_of_separation_J_per_m2": "The energy to part the interface into two relaxed slabs, with the film still strained.", "shortest_distance_across_A": "The shortest distance between an atom of the substrate and one of the film.", "contact_potential_eV": "The film's work function less the substrate's, on the bare faces that join."}, "search": ["the learned potential PET-MAD, with D3's dispersion, relaxed 32 placings of 2 pairs of endings, and has a work of separation of 2.77 J/m² for this one", "PtTe₂ ends, before relaxing and in one cell of its face, in Te, Pt at 1.4 Å, Te at 2.7 Å", "V₂AlC ends, before relaxing and in one cell of its face, in V, C at 1.1 Å, V at 2.3 Å"], "other_endings": [], "bonding": "shortest distance across 2.56 Å (V–Te, the film's atom first); contacts within 1.17 times their covalent radii and 0.7 Å of both atoms' shortest: V–Te 18.2 per nm² at 2.56–3.27 Å", "structure": {"cell_A": [[-2.021, 10.503, 0.0], [-8.085, -7.002, 0.0], [0.0, 0.0, 40.32]], "symbols": "Te Pt Te Te Pt Te Te Pt Te Te Pt Te Te Pt Te Te Pt Te Te Pt Te Te Pt Te Te Pt Te Te Pt Te Te Pt Te Te Pt Te Te Pt Te Te Pt Te Te Pt Te Te Pt Te Te Pt Te Te Pt Te Te Pt Te Te Pt Te Te Pt Te Al V C V Al V C V Al V C V Al V C V Al V C V Al V C V Al V C V Al V C V Al V C V Al V C V Al V C V Al V C V Al V C V Al V C V Al V C V Al V C V Al V C V Al V C V Al V C V Al V C V Al V C V Al V C V Al V C V Al V C V Al V C V Al V C V", "substrate_atoms": 63, "positions_from_the_learned_potential_A": [[-4.05, -2.34, 6.9], [-6.07, -3.51, 8.29], [-6.07, -1.17, 9.65], [-4.04, -2.33, 12.3], [-6.06, -3.5, 13.66], [-6.06, -1.17, 15.02], [-4.04, -2.32, 17.56], [-6.04, -3.49, 18.88], [-6.16, -1.17, 20.45], [-6.07, 1.16, 6.9], [-8.09, -0.0, 8.29], [-8.09, 2.33, 9.65], [-6.06, 1.17, 12.3], [-8.08, -0.0, 13.66], [-8.08, 2.33, 15.02], [-6.09, 1.12, 17.52], [-8.1, -0.0, 18.9], [-8.1, 2.28, 20.38], [-2.03, 1.16, 6.9], [-4.05, -0.0, 8.29], [-4.05, 2.33, 9.65], [-2.02, 1.17, 12.3], [-4.04, -0.0, 13.66], [-4.04, 2.33, 15.02], [-1.96, 1.15, 17.54], [-4.03, -0.0, 18.86], [-4.04, 2.31, 20.22], [-4.05, 4.66, 6.9], [-6.07, 3.5, 8.29], [-6.07, 5.83, 9.65], [-4.04, 4.67, 12.3], [-6.06, 3.5, 13.66], [-6.06, 5.83, 15.02], [-4.07, 4.72, 17.55], [-6.06, 3.48, 18.87], [-6.08, 5.79, 20.42], [-8.09, 4.66, 6.9], [-2.02, 10.5, 8.29], [-8.09, -4.67, 9.65], [-8.08, 4.67, 12.3], [0.0, 0.0, 13.66], [-8.08, -4.67, 15.02], [-8.06, 4.66, 17.52], [-10.07, 3.51, 18.92], [-8.0, -4.69, 20.36], [-8.09, -2.34, 6.9], [-2.02, 3.5, 8.29], [-2.03, 5.83, 9.65], [-8.08, -2.33, 12.3], [-2.02, 3.5, 13.66], [-2.02, 5.83, 15.02], [-8.07, -2.32, 17.55], [-2.02, 3.51, 18.81], [-2.06, 5.92, 20.34], [-2.03, 8.16, 6.9], [-4.05, 7.0, 8.29], [-2.03, -1.17, 9.65], [-2.02, 8.17, 12.3], [-4.04, 7.0, 13.66], [-2.02, -1.17, 15.02], [-2.02, 8.2, 17.49], [-4.06, 7.04, 18.9], [-1.93, -1.14, 20.4], [-5.84, -3.24, 33.42], [-5.99, -4.95, 31.24], [-7.39, -3.97, 30.15], [-5.84, -3.25, 29.06], [-5.99, -4.95, 26.93], [-5.84, -3.26, 24.83], [-7.38, -3.98, 23.77], [-5.99, -4.9, 22.61], [-6.62, 4.57, 33.42], [-6.77, 2.86, 31.24], [-8.17, 3.84, 30.15], [-6.61, 4.56, 29.06], [-6.77, 2.86, 26.93], [-6.65, 4.54, 24.79], [-8.17, 3.84, 23.61], [-6.75, 2.86, 22.6], [-4.91, 6.99, 33.42], [-5.06, 5.28, 31.24], [-6.46, 6.27, 30.15], [-4.9, 6.98, 29.06], [-5.06, 5.28, 26.93], [-4.87, 7.0, 24.81], [-6.47, 6.28, 23.77], [-5.08, 5.31, 22.74], [-5.37, 1.87, 33.42], [-5.53, 0.16, 31.24], [-6.93, 1.15, 30.15], [-5.37, 1.87, 29.06], [-5.52, 0.16, 26.93], [-5.41, 1.87, 24.8], [-6.94, 1.15, 23.62], [-5.48, 0.13, 22.67], [-3.66, 4.3, 33.42], [-3.82, 2.59, 31.24], [-5.22, 3.58, 30.15], [-3.66, 4.29, 29.06], [-3.81, 2.59, 26.93], [-3.66, 4.3, 24.83], [-5.22, 3.58, 23.73], [-3.82, 2.57, 22.74], [-1.95, 6.72, 33.42], [-2.1, 5.01, 31.24], [-3.51, 6.0, 30.15], [-1.95, 6.72, 29.06], [-2.1, 5.01, 26.93], [-1.92, 6.77, 24.77], [-3.48, 6.01, 23.73], [-2.1, 5.01, 22.72], [-4.13, -0.82, 33.42], [-4.28, -2.53, 31.24], [-5.68, -1.54, 30.15], [-4.13, -0.82, 29.06], [-4.28, -2.53, 26.93], [-4.12, -0.83, 24.82], [-5.68, -1.55, 23.76], [-4.31, -2.55, 22.66], [-2.42, 1.6, 33.42], [-2.57, -0.11, 31.24], [-3.97, 0.88, 30.15], [-2.42, 1.6, 29.06], [-2.57, -0.11, 26.93], [-2.4, 1.58, 24.83], [-3.97, 0.88, 23.77], [-2.59, -0.13, 22.69], [-8.79, -2.97, 33.42], [-0.86, 2.32, 31.24], [-2.26, 3.31, 30.15], [-8.79, -2.98, 29.06], [-0.86, 2.32, 26.93], [-8.78, -2.97, 24.82], [-2.26, 3.3, 23.77], [-0.84, 2.34, 22.73], [-7.08, -0.55, 33.42], [-7.24, -2.26, 31.24], [-8.64, -1.27, 30.15], [-7.08, -0.56, 29.06], [-7.23, -2.26, 26.93], [-7.1, -0.52, 24.78], [-8.62, -1.26, 23.68], [-7.19, -2.28, 22.67], [-3.19, 9.41, 33.42], [-3.35, 7.7, 31.24], [-2.73, -1.81, 30.15], [-3.19, 9.41, 29.06], [-3.35, 7.7, 26.93], [-3.15, 9.39, 24.76], [-2.72, -1.82, 23.71], [-3.38, 7.68, 22.57], [-7.55, -5.67, 33.42], [-9.72, 3.13, 31.24], [-1.02, 0.61, 30.15], [-7.55, -5.67, 29.06], [-9.72, 3.12, 26.93], [-7.53, -5.73, 24.78], [-1.01, 0.59, 23.68], [-9.73, 3.13, 22.51], [-8.33, 2.14, 33.42], [-8.48, 0.43, 31.24], [-1.8, 8.42, 30.15], [-8.32, 2.14, 29.06], [-8.48, 0.43, 26.93], [-8.34, 2.13, 24.73], [-1.79, 8.42, 23.55], [-8.47, 0.41, 22.51]], "relaxed_positions_A": [[-4.05, -2.34, 6.9], [-6.07, -3.51, 8.29], [-6.07, -1.17, 9.65], [-4.04, -2.33, 12.3], [-6.06, -3.5, 13.66], [-6.06, -1.17, 15.02], [-4.05, -2.32, 17.57], [-6.05, -3.5, 18.85], [-6.17, -1.2, 20.46], [-6.07, 1.16, 6.9], [-8.09, -0.0, 8.29], [-8.09, 2.33, 9.65], [-6.06, 1.17, 12.3], [-8.08, 0.0, 13.66], [-8.08, 2.33, 15.02], [-6.12, 1.11, 17.53], [-8.12, 0.0, 18.91], [-8.1, 2.29, 20.41], [-2.03, 1.16, 6.9], [-4.05, -0.0, 8.29], [-4.05, 2.33, 9.65], [-2.02, 1.17, 12.3], [-4.04, 0.0, 13.66], [-4.04, 2.33, 15.02], [-1.96, 1.14, 17.54], [-4.04, -0.01, 18.84], [-4.04, 2.32, 20.19], [-4.05, 4.66, 6.9], [-6.07, 3.5, 8.29], [-6.07, 5.83, 9.65], [-4.04, 4.67, 12.3], [-6.06, 3.5, 13.66], [-6.06, 5.83, 15.02], [-4.07, 4.72, 17.57], [-6.08, 3.47, 18.85], [-6.1, 5.79, 20.4], [-8.09, 4.66, 6.9], [-2.02, 10.5, 8.29], [-8.09, -4.67, 9.65], [-8.08, 4.67, 12.3], [0.0, 0.0, 13.66], [-8.08, -4.67, 15.02], [-8.07, 4.62, 17.5], [-10.07, 3.49, 18.91], [-8.0, -4.71, 20.34], [-8.09, -2.34, 6.9], [-2.02, 3.5, 8.29], [-2.03, 5.83, 9.65], [-8.08, -2.33, 12.3], [-2.02, 3.5, 13.66], [-2.02, 5.83, 15.02], [-8.09, -2.32, 17.56], [-2.02, 3.5, 18.82], [-2.07, 5.91, 20.34], [-2.03, 8.16, 6.9], [-4.05, 7.0, 8.29], [-2.03, -1.17, 9.65], [-2.02, 8.17, 12.3], [-4.04, 7.0, 13.66], [-2.02, -1.17, 15.02], [-2.02, 8.19, 17.5], [-4.07, 7.05, 18.9], [-1.97, -1.12, 20.39], [-5.84, -3.24, 33.42], [-6.0, -4.95, 31.24], [-7.4, -3.97, 30.16], [-5.84, -3.25, 29.07], [-5.99, -4.95, 26.94], [-5.84, -3.26, 24.83], [-7.38, -3.99, 23.74], [-5.98, -4.92, 22.64], [-6.62, 4.57, 33.42], [-6.77, 2.86, 31.24], [-8.17, 3.84, 30.16], [-6.62, 4.56, 29.07], [-6.77, 2.86, 26.94], [-6.63, 4.55, 24.8], [-8.17, 3.84, 23.64], [-6.76, 2.85, 22.63], [-4.91, 6.99, 33.42], [-5.06, 5.28, 31.24], [-6.46, 6.27, 30.16], [-4.91, 6.98, 29.07], [-5.06, 5.28, 26.94], [-4.89, 7.0, 24.81], [-6.46, 6.27, 23.75], [-5.06, 5.29, 22.73], [-5.38, 1.87, 33.42], [-5.53, 0.16, 31.24], [-6.93, 1.15, 30.16], [-5.37, 1.87, 29.07], [-5.53, 0.16, 26.94], [-5.4, 1.87, 24.81], [-6.94, 1.15, 23.66], [-5.51, 0.15, 22.69], [-3.67, 4.3, 33.42], [-3.82, 2.59, 31.24], [-5.22, 3.58, 30.16], [-3.66, 4.29, 29.07], [-3.82, 2.59, 26.94], [-3.66, 4.3, 24.83], [-5.23, 3.58, 23.72], [-3.82, 2.58, 22.74], [-1.96, 6.72, 33.42], [-2.11, 5.01, 31.24], [-3.51, 6.0, 30.16], [-1.95, 6.72, 29.07], [-2.11, 5.01, 26.94], [-1.94, 6.75, 24.78], [-3.49, 6.01, 23.73], [-2.11, 5.01, 22.73], [-4.13, -0.82, 33.42], [-4.29, -2.53, 31.24], [-5.69, -1.54, 30.16], [-4.13, -0.82, 29.07], [-4.28, -2.53, 26.94], [-4.13, -0.83, 24.82], [-5.69, -1.54, 23.75], [-4.3, -2.53, 22.69], [-2.42, 1.6, 33.42], [-2.58, -0.11, 31.24], [-3.98, 0.88, 30.16], [-2.42, 1.6, 29.07], [-2.57, -0.11, 26.94], [-2.41, 1.59, 24.83], [-3.98, 0.88, 23.75], [-2.59, -0.1, 22.7], [-8.8, -2.97, 33.42], [-0.86, 2.32, 31.24], [-2.27, 3.31, 30.16], [-8.8, -2.98, 29.07], [-0.86, 2.32, 26.94], [-8.79, -2.98, 24.82], [-2.27, 3.3, 23.75], [-0.86, 2.33, 22.73], [-7.09, -0.55, 33.42], [-7.24, -2.26, 31.24], [-8.64, -1.27, 30.16], [-7.08, -0.56, 29.07], [-7.24, -2.26, 26.94], [-7.1, -0.54, 24.8], [-8.63, -1.26, 23.7], [-7.23, -2.28, 22.7], [-3.2, 9.41, 33.42], [-3.35, 7.7, 31.24], [-2.73, -1.81, 30.16], [-3.2, 9.41, 29.07], [-3.35, 7.7, 26.94], [-3.17, 9.4, 24.77], [-2.72, -1.82, 23.71], [-3.37, 7.69, 22.6], [-7.55, -5.67, 33.42], [-9.73, 3.13, 31.24], [-1.02, 0.61, 30.16], [-7.55, -5.67, 29.07], [-9.73, 3.12, 26.94], [-7.54, -5.71, 24.79], [-1.01, 0.6, 23.69], [-9.73, 3.14, 22.54], [-8.33, 2.14, 33.42], [-8.48, 0.43, 31.24], [-1.8, 8.42, 30.16], [-8.33, 2.14, 29.07], [-8.48, 0.43, 26.94], [-8.34, 2.13, 24.75], [-1.79, 8.42, 23.6], [-8.48, 0.42, 22.55]], "largest_force_eV_per_A": 0.06}, "run_times": ["structure search with the learned potential PET-MAD and D3 (167 atoms): 165 s on 16 vCPUs (AMD EPYC).", "r²SCAN+rVV10 relaxation of a slab in our DFT code, 3 runs (63 to 167 atoms): 57 to 304 s each on 16 vCPUs (AMD EPYC, Intel Xeon).", "r²SCAN+rVV10 single point of a slab in our DFT code, 3 runs (63 to 167 atoms): 154 to 356 s each on 16 vCPUs (AMD EPYC, Intel Xeon)."]}